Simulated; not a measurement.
{"material": "amorphous SiO₂/largely crystalline HfO₂ with an oxide layer of 75% B and 25% Zr", "family": "dipole layers between amorphous silica and largely crystalline hafnia", "design": {"dopant": "B", "codopant": "Zr", "share": 25}, "added_cations_1e14_per_cm2": {"B": 5.44, "Zr": 1.81}, "method": "Learned potentials made this structure. NEP89 quenched the two films, and PET-MAD relaxed them, and then, with every mass set to 25 u, melted the middle of the stack at 5000 K, held it at 3200 K for 4.5 ps, cooled it to 1400 K in 9 ps and then to 100 K, and relaxed it. r²SCAN at 500 eV (PAW, Γ point, dipole correction) then relaxed it for up to 12 steps, towards 0.12 eV/Å. Atoms tagged 0 stayed where the potentials put them, and those tagged 2 moved as one body. The undoped stacks' and crystalline oxides' values were calculated beforehand in the DFT code, with the same PAW files. A threshold shift is the vacuum step of a blank, which is the same stack with a layer of HfO₂, less this stack's.", "check_against_measurements": "This method missed its check: for six elements, differences between mean shifts were 0.32 V off, where 0.25 was allowed and predicting no change gives 0.44. That supports a large change's direction, and not its size. The other quantities are unchecked. No measured shift was compared for B. No measured shift was compared for Zr.", "limits": "There is no silicon channel, gate metal or fixed charge, and the layer was put at the interface by hand. The potentials have no explicit long-range electrostatics. PET-MAD's energies favour large dipoles more than r²SCAN's do, so it probably exaggerates differences between layers. The slab's free faces can set its gap. The melt's height is fixed by an assumed volume for each oxide, which the added thickness mostly repeats.", "note": "This is one small glass. Its step scatters from glass to glass by 0.6 to 1.2 V, depending on the layer, so only the mean of many is a prediction. A state's shares are as the DFT code divides it among the atoms, and another division would give other shares.", "zero_of_the_shifts": "The blank only adds HfO₂ to HfO₂, which should shift nothing, yet its vacuum step lies 0.26 ± 0.05 V from that of the stack with no layer, for an unknown cause. So the zero of these shifts is unsure by about that much, and those from the blank were mostly more negative than the measured ones. This layer's mean shift is negative from the blank and positive from the stack with no layer, so the calculation doesn't show which way it moves a threshold.", "threshold_shift_of_all_cells_V": {"mean": -0.006, "standard_error": 0.083, "cells": 126, "mean_from_the_stack_with_no_layer": 0.252}, "r2SCAN": {"vacuum_step_hafnia_less_silica_eV": -2.107, "slab_gap_eV": 4.368, "highest_filled_state_shares": {"O": 0.95, "Si": 0.0, "Hf": 0.03, "B": 0.01, "Zr": 0.0}, "lowest_empty_state_shares": {"O": 0.39, "Si": 0.0, "Hf": 0.61, "B": 0.0, "Zr": 0.0}, "threshold_shift_V": 0.514, "largest_force_left_eV_per_angstrom": 0.116, "dopants": {"B": {"effective_coordination_number": 2.97, "oxygen_bond_angstrom": 1.375, "share_of_its_oxygens_on_Si": 0.07, "share_of_its_oxygens_on_Hf": 0.67}, "Zr": {"effective_coordination_number": 5.06, "oxygen_bond_angstrom": 2.069, "share_of_its_oxygens_on_Si": 0.0, "share_of_its_oxygens_on_Hf": 0.92}}, "Si_O_Si_bridges": 47, "oxygens_on_one_Si": 2, "O_O_bonds": 0}, "structure_from_the_learned_potentials": {"cell_angstrom": [10.5, 10.5, 29.0], "elements": "O O O Si O Si O Si O O O Si Si O Si O Si O O Si O O O Si Si O O O Si Si O Si O Si O Si O Si O Si O O Si O Si O O O O Si O O O O O O O O O O Si O Si O Si O O O O O Si O O O O O Hf O Hf Hf Hf Hf O O O O Hf O O Hf O O Hf O O Hf O O Hf O O O Hf O O O O Hf O Hf Hf O O O Hf O Hf O Hf O Hf O O Hf O O O O O O O O O O Hf Hf O Hf O Hf O O Hf O O B B O B B O B O O O B O Zr O O O Zr O O O", "tags": "000101100101110000010110110111000110101010011011010010101100001101010001111121112211212122222212221121112121221222111212111222212112112122122112111111111111111111111", "positions_angstrom": [[5.747, 2.725, 7.723], [1.735, 3.892, 5.754], [0.318, 4.396, 7.901], [6.279, 3.042, 9.228], [6.294, 5.914, 7.583], [4.737, 3.756, 11.66], [1.458, 3.94, 10.151], [0.259, 4.372, 6.274], [9.318, 0.576, 5.493], [8.209, 5.519, 12.3], [5.131, 6.697, 5.487], [9.78, 8.764, 11.381], [0.607, 5.048, 9.336], [2.046, 0.185, 11.375], [8.843, 1.992, 6.153], [10.344, 5.91, 5.87], [7.461, 5.685, 8.685], [9.013, 8.357, 6.133], [1.593, 8.544, 7.857], [6.629, 8.945, 11.156], [6.5, 4.325, 5.532], [5.703, 8.868, 9.817], [10.184, 10.162, 12.244], [5.953, 2.95, 6.134], [1.586, 8.022, 9.374], [4.816, 9.531, 14.391], [3.918, 0.04, 8.72], [9.786, 5.395, 10.237], [9.767, 5.762, 11.837], [4.269, 8.951, 9.076], [9.634, 3.344, 5.663], [9.035, 6.769, 6.335], [1.346, 0.962, 8.525], [1.524, 3.739, 11.76], [5.459, 2.429, 12.293], [6.416, 5.857, 5.954], [0.344, 8.713, 10.151], [2.049, 9.017, 6.374], [6.841, 1.826, 10.165], [10.226, 0.905, 8.556], [7.03, 6.336, 10.09], [4.352, 7.884, 7.826], [3.193, 3.701, 6.482], [1.454, 6.418, 9.282], [6.792, 6.104, 11.692], [0.735, 9.336, 5.517], [3.037, 8.395, 9.987], [5.566, 5.109, 12.099], [9.304, 1.963, 7.722], [6.642, 1.413, 11.761], [8.743, 6.346, 7.907], [9.842, 10.011, 7.829], [0.525, 4.879, 12.444], [4.4, 3.028, 5.569], [8.251, 8.97, 10.87], [3.531, 5.275, 6.964], [4.994, 3.665, 10.04], [3.214, 9.107, 12.713], [7.236, 1.981, 5.818], [2.794, 10.474, 6.482], [9.833, 9.723, 6.229], [7.792, 6.409, 5.379], [0.565, 0.856, 11.424], [7.965, 1.455, 12.686], [3.943, 6.858, 6.59], [10.05, 1.045, 10.156], [7.516, 4.09, 9.002], [3.143, 3.818, 12.091], [2.828, 7.73, 5.776], [3.059, 2.506, 7.605], [2.815, 0.906, 7.834], [6.183, 10.342, 11.843], [9.23, 8.095, 19.96], [2.158, 1.076, 18.195], [0.6, 7.708, 17.741], [2.192, 9.814, 16.259], [0.431, 5.537, 23.19], [5.547, 5.132, 15.871], [8.901, 0.459, 14.156], [0.469, 1.828, 19.256], [2.182, 8.202, 22.086], [7.43, 5.538, 23.19], [7.493, 7.985, 18.034], [9.361, 9.376, 16.434], [7.431, 6.79, 21.607], [5.686, 8.091, 16.111], [9.18, 8.201, 22.088], [5.668, 2.541, 19.894], [7.428, 4.066, 21.803], [5.677, 2.95, 22.092], [0.429, 9.316, 21.803], [9.179, 4.39, 23.618], [7.432, 0.285, 23.196], [7.428, 1.539, 21.615], [6.396, 7.637, 12.127], [0.43, 0.284, 23.197], [5.685, 9.638, 23.618], [2.18, 4.388, 23.62], [1.969, 1.081, 15.303], [2.161, 2.675, 20.068], [7.433, 9.319, 21.799], [5.577, 7.818, 19.901], [7.542, 6.641, 19.501], [8.892, 8.938, 14.237], [5.675, 1.582, 23.569], [2.019, 5.46, 19.378], [2.178, 6.83, 23.558], [9.001, 9.476, 18.342], [5.68, 6.833, 23.56], [3.929, 5.538, 23.188], [3.7, 6.673, 19.433], [3.927, 4.064, 21.8], [9.178, 9.636, 23.621], [9.182, 1.58, 23.569], [5.678, 9.085, 18.15], [7.132, 2.645, 17.545], [2.176, 9.536, 18.185], [2.178, 1.578, 23.571], [2.13, 4.147, 17.301], [5.678, 4.392, 23.614], [3.79, 1.684, 19.393], [2.219, 8.044, 19.911], [10.33, 7.394, 15.474], [2.178, 2.947, 22.095], [0.43, 6.789, 21.605], [3.93, 6.79, 21.605], [2.183, 9.636, 23.616], [3.975, 2.977, 17.856], [9.182, 6.831, 23.562], [4.131, 10.241, 18.986], [3.803, 7.962, 17.81], [0.43, 1.538, 21.613], [8.884, 1.161, 17.866], [0.144, 1.054, 14.698], [9.178, 2.95, 22.094], [5.589, 4.109, 17.547], [3.927, 1.539, 21.613], [5.683, 8.202, 22.086], [9.194, 5.58, 19.207], [3.932, 0.285, 23.196], [3.935, 9.318, 21.802], [9.172, 2.597, 20.026], [7.47, 1.742, 19.474], [0.43, 4.064, 21.803], [5.644, 10.343, 16.517], [2.724, 10.376, 12.557], [3.909, 8.653, 13.804], [0.284, 10.215, 19.003], [8.044, 1.758, 16.904], [5.4, 9.379, 15.606], [2.794, 0.781, 13.564], [9.516, 8.52, 15.375], [3.678, 7.41, 14.307], [2.288, 2.988, 15.746], [0.517, 3.323, 17.986], [0.663, 7.01, 16.501], [3.871, 5.443, 17.727], [4.283, 6.652, 16.031], [0.794, 2.315, 12.107], [1.538, 5.952, 16.404], [10.025, 7.346, 12.122], [0.363, 6.558, 19.507], [6.168, 5.292, 18.995], [7.994, 1.464, 15.621], [7.162, 10.3, 19.088]]}, "structure_after_r2SCAN": {"cell_angstrom": [10.5, 10.5, 29.0], "elements": "O O O Si O Si O Si O O O Si Si O Si O Si O O Si O O O Si Si O O O Si Si O Si O Si O Si O Si O Si O O Si O Si O O O O Si O O O O O O O O O O Si O Si O Si O O O O O Si O O O O O Hf O Hf Hf Hf Hf O O O O Hf O O Hf O O Hf O O Hf O O Hf O O O Hf O O O O Hf O Hf Hf O O O Hf O Hf O Hf O Hf O O Hf O O O O O O O O O O Hf Hf O Hf O Hf O O Hf O O B B O B B O B O O O B O Zr O O O Zr O O O", "tags": "000101100101110000010110110111000110101010011011010010101100001101010001111121112211212122222212221121112121221222111212111222212112112122122112111111111111111111111", "positions_angstrom": [[5.747, 2.725, 7.723], [1.735, 3.892, 5.754], [0.318, 4.396, 7.901], [6.25, 3.073, 9.216], [6.294, 5.914, 7.583], [4.687, 3.792, 11.633], [1.4, 3.952, 10.171], [0.259, 4.372, 6.274], [9.318, 0.576, 5.493], [8.181, 5.569, 12.309], [5.131, 6.697, 5.487], [9.76, 8.812, 11.364], [0.572, 5.062, 9.339], [1.976, 0.332, 11.362], [8.843, 1.992, 6.153], [10.344, 5.91, 5.87], [7.461, 5.685, 8.685], [9.013, 8.357, 6.133], [1.593, 8.544, 7.857], [6.619, 8.969, 11.152], [6.5, 4.325, 5.532], [5.689, 8.908, 9.826], [10.119, 10.217, 12.244], [5.953, 2.95, 6.134], [1.574, 8.035, 9.376], [4.676, 9.431, 14.31], [3.918, 0.04, 8.72], [9.75, 5.426, 10.238], [9.734, 5.814, 11.833], [4.259, 8.954, 9.071], [9.634, 3.344, 5.663], [9.035, 6.769, 6.335], [1.346, 0.962, 8.525], [1.468, 3.786, 11.781], [5.367, 2.434, 12.249], [6.416, 5.857, 5.954], [0.346, 8.757, 10.155], [2.049, 9.017, 6.374], [6.764, 1.82, 10.119], [10.226, 0.905, 8.556], [7.014, 6.345, 10.082], [4.352, 7.884, 7.826], [3.193, 3.701, 6.482], [1.419, 6.432, 9.294], [6.764, 6.129, 11.683], [0.735, 9.336, 5.517], [3.032, 8.388, 9.98], [5.546, 5.122, 12.082], [9.304, 1.963, 7.722], [6.578, 1.459, 11.71], [8.743, 6.346, 7.907], [9.842, 10.011, 7.829], [0.498, 4.953, 12.452], [4.4, 3.028, 5.569], [8.233, 8.996, 10.84], [3.531, 5.275, 6.964], [4.967, 3.712, 10.017], [3.15, 9.191, 12.557], [7.236, 1.981, 5.818], [2.794, 10.474, 6.482], [9.833, 9.723, 6.229], [7.792, 6.409, 5.379], [0.474, 0.944, 11.445], [7.92, 1.617, 12.587], [3.943, 6.858, 6.59], [10.008, 1.098, 10.144], [7.516, 4.09, 9.002], [3.097, 3.858, 12.084], [2.828, 7.73, 5.776], [3.059, 2.506, 7.605], [2.815, 0.906, 7.834], [6.221, 10.365, 11.888], [8.605, 7.939, 19.857], [1.534, 0.948, 17.892], [0.128, 7.5, 17.618], [1.685, 9.525, 16.167], [-0.24, 5.317, 23.098], [4.716, 5.015, 15.658], [8.594, 0.458, 14.06], [-0.21, 1.693, 19.04], [1.511, 7.981, 21.994], [6.758, 5.318, 23.098], [6.847, 7.841, 17.979], [8.766, 9.066, 16.403], [6.76, 6.57, 21.515], [4.981, 7.946, 16.165], [8.509, 7.981, 21.996], [4.991, 2.342, 19.833], [6.757, 3.846, 21.71], [5.006, 2.73, 22.0], [-0.242, 9.096, 21.711], [8.507, 4.17, 23.526], [6.76, 0.065, 23.104], [6.757, 1.319, 21.523], [6.366, 7.661, 12.113], [-0.241, 0.064, 23.105], [5.014, 9.418, 23.526], [1.509, 4.168, 23.528], [1.549, 0.962, 15.457], [1.476, 2.433, 19.94], [6.762, 9.099, 21.707], [4.927, 7.546, 19.805], [6.939, 6.446, 19.391], [8.629, 8.946, 14.102], [5.004, 1.362, 23.477], [1.362, 5.29, 19.227], [1.507, 6.61, 23.466], [8.328, 9.329, 18.264], [5.009, 6.613, 23.468], [3.258, 5.317, 23.096], [3.024, 6.525, 19.366], [3.255, 3.844, 21.708], [8.507, 9.416, 23.529], [8.51, 1.36, 23.477], [5.018, 8.898, 18.12], [6.431, 2.407, 17.373], [1.541, 9.352, 18.077], [1.506, 1.358, 23.479], [1.614, 4.018, 17.241], [5.006, 4.172, 23.522], [3.14, 1.527, 19.285], [1.528, 7.871, 19.853], [10.025, 7.342, 15.287], [1.507, 2.727, 22.003], [-0.242, 6.569, 21.513], [3.259, 6.57, 21.513], [1.511, 9.415, 23.524], [3.384, 2.843, 17.791], [8.511, 6.611, 23.47], [3.45, 10.088, 18.902], [3.116, 7.812, 17.784], [-0.241, 1.317, 21.521], [8.215, 0.98, 17.744], [-0.276, 1.007, 14.894], [8.507, 2.729, 22.002], [4.976, 3.98, 17.301], [3.256, 1.318, 21.521], [5.012, 7.981, 21.994], [8.617, 5.425, 19.115], [3.261, 0.065, 23.104], [3.263, 9.097, 21.71], [8.524, 2.4, 19.906], [6.793, 1.592, 19.355], [-0.241, 3.844, 21.711], [5.241, 10.193, 16.535], [2.535, 10.403, 12.565], [3.722, 8.649, 13.67], [-0.343, 10.079, 18.857], [7.381, 1.56, 16.756], [5.002, 9.236, 15.606], [2.368, 0.606, 13.718], [9.131, 8.424, 15.253], [3.318, 7.444, 14.153], [1.847, 2.94, 15.669], [-0.067, 3.198, 17.798], [0.299, 6.941, 16.338], [3.388, 5.303, 17.76], [3.489, 6.557, 15.895], [0.684, 2.394, 12.153], [1.287, 5.952, 16.208], [9.996, 7.397, 12.111], [-0.26, 6.429, 19.406], [5.836, 4.993, 18.709], [7.453, 1.294, 15.464], [6.501, 10.147, 19.065]]}, "run_times": ["melt and quench of 2 cells with the learned potential PET-MAD, 64 runs (165 atoms): 2,003 to 8,393 s each on 4 vCPUs (AMD EPYC, Intel Xeon).", "r²SCAN relaxation, 128 runs (165 atoms): 113 to 844 s each on 16 vCPUs (AMD EPYC, Intel Xeon).", "HSE06 single point, 4 runs (165 atoms): 447 to 680 s each on 16 vCPUs (AMD EPYC, Intel Xeon)."]}